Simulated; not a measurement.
{"step": "AlH(CH3)2F* → Al(CH3)2F* + H*", "face": "RuAl(110)", "about": "Part of a network of reactions for the thermal atomic layer deposition of RuAl on itself. The slab was cut from the crystal at rev-vdW-DF2's lattice (a = 2.993 Å), and is 6.3 Å thick, with its lowest 50% of atoms held and Al and Ru outermost. In rev-vdW-DF2 its surface energy is 42% above that of the lowest face that was tried, (100), at chemical potentials midway between those of the film's equilibria with its two neighbouring solids. In rev-vdW-DF2's tests of this slab with Cl, CO and an adatom, a finer k-mesh than the energies' moved an energy of adsorption by up to 0.007 eV (0.4%), a wider cell (where the site was the same) by 0.01 eV (0.6%), and more held layers by 0.05 eV (2.7%), where the percentages are of those energies' mean size. The clean slab has no moment in rev-vdW-DF2, but r²SCAN+rVV10 has a magnetic state that is 1 meV an atom lower, which isn't used.", "method": "Plane-wave PAW DFT in our DFT code. rev-vdW-DF2 made the structures and vibrations, from starts that learned potentials proposed, and r²SCAN+rVV10, optB88-vdW and RPBE are single points on those structures. optB88-vdW is close kin to rev-vdW-DF2, so their agreement shows little, and RPBE has no dispersion, so it binds large fragments too weakly. A star marks what is adsorbed. Each fragment is alone in its cell on a clean face, where a film that grows is crowded and rough. Energies are electronic, with no zero-point energy unless they say so. The slab is Al32Ru32, with its lowest 32 atoms held, in a cell of 1.01 nm² by 25 Å, with a dipole correction. Its k-mesh is 2×2 shifted for structures and 3×3 for energies, which are extrapolated from a Gaussian smearing of 0.2 eV. Each energy had a search for lower electronic states. rev-vdW-DF2's also tested for a magnet, and the other methods have spin only where it found one. Wavenumbers are with the slab held still, so by the reduced mass the stretch of a bond to one of its atoms is too low, by up to about half where that atom is much the lighter. Reactants and products are each at their lowest found, and apart, from runs that aren't among those timed here. Atoms count as bonded within 1.22 times the sum of their covalent radii plus 0.1 Å, and hollows of different stacking aren't told apart.", "search": "The learned potential PET-MAD began 18 scans and 40 guesses with the bonds half made, and refined the lowest, which it also tried at 24 other places. Another learned potential climbed from 32 copies of the lowest tops. DFT tried 3 of the lowest paths, and a lower one may exist. Moves between sites and conformers are taken to be faster than the step. One calculator jumped between all these structures, which is the likely cause of any warning on its trajectory's energy.", "known_errors": ["Against 15 barriers of small molecules on Ru, Rh, Ir and NiAl, derived from measurements (three are those of functionals that match molecular beams, one of them RPBE), the mean absolute error was 0.41 eV (46% of the mean size) in rev-vdW-DF2, 0.50 (55%) in r²SCAN+rVV10, 0.35 (39%) in optB88-vdW and 0.16 (18%) in RPBE. On average rev-vdW-DF2 put the 7 from the gas 0.56 eV (77%) too low, the 5 splittings on the surface 0.29 eV (31%) too low and the 3 recombinations 0.28 eV (22%) too high. In rev-vdW-DF2, 29 differences between them of over 0.2 eV (0.87 on average) were 58% off, and 86% had the right sign. So rev-vdW-DF2 missed our pass mark (0.2 eV and 25%, with differences under 50% off and 85% right in sign). RPBE met it. Trends between faces are barely tested. No measured case had a halogen, a precursor or a large ligand, or was on Mo or a silicide.", "In all 26 whole reactions that were checked against tabulated enthalpies (of metal halides, carbonyls and RuO₄), all four methods put the way from the gaseous precursor to the film too far uphill, by a mean 1.6 to 1.9 eV a molecule (47% to 57% of the mean size). Their spread doesn't show this error, and how it's shared among the steps is unknown.", "A random 162 steps were searched again on PET-MAD alone, about three times as hard and from another seed. In rev-vdW-DF2 its top was over 0.1 eV lower (about 14% of a typical barrier) in 24, and that much higher in 11. Only 10 of the lower ones were converged saddles that lead to the products, and those were at most 0.5 eV lower.", "As a test of the program alone, VASP made r²SCAN+rVV10 single points on the same structures for 1099 steps of smaller fragments without spin. Its barriers differed from our DFT code's by a mean 0.004 eV (0.6% of their mean size), and by at most 0.03."], "outcome": "The top is a saddle that was converged on DFT's forces, with a negative curvature along its mode. DFT relaxations from its two sides gave the structures before and after it. Those could stop at 0.05 eV/Å, so either may be a shelf and no true minimum. The saddle's mode hardly changes the reacting Al–H distance, so it's mainly another motion, such as a turn, a slide or an approach to the slab.", "top_above_the_reactants_eV": {"rev-vdW-DF2": 0.0, "r²SCAN+rVV10": 0.01, "optB88-vdW": 0.02, "RPBE": 0.01, "range": "0.02 eV, of values near zero (0.02 eV without RPBE)"}, "reaction_energy_eV": {"rev-vdW-DF2": -0.67, "r²SCAN+rVV10": -0.68, "optB88-vdW": -0.65, "RPBE": -0.63, "range": "0.05 eV, 8% of their mean size (0.03 eV without RPBE)", "signs": "agree"}, "rates": {"about": "By transition-state theory, at kT/h over the highest in free energy of the top and the two sides, with no tunnelling, diffusion or count of equivalent paths. Where two fragments meet, a constant is per site, and is to be multiplied by both coverages. The adsorbate's atoms vibrate harmonically on a rigid slab, with imaginary modes and those under 50 cm⁻¹ raised to that, which understates the entropy of what is loosely bound.", "°C": [200, 300, 400], "forward": {"rev-vdW-DF2_zero_point_change_to_the_top_eV": -0.02, "rev-vdW-DF2_prefactor_over_the_top_at_300_°C_per_s": "2.0e+12", "log10_rate_constant_per_s": {"rev-vdW-DF2": [12.4, 12.4, 12.4], "r²SCAN+rVV10": [12.3, 12.3, 12.3], "optB88-vdW": [12.3, 12.3, 12.3], "RPBE": [12.4, 12.4, 12.4], "range": [0.1, 0.1, 0.1], "range_without_RPBE": [0.1, 0.1, 0.1]}}, "backward": {"rev-vdW-DF2_zero_point_change_to_the_top_eV": 0.01, "rev-vdW-DF2_prefactor_over_the_top_at_300_°C_per_s": "3.0e+12", "log10_rate_constant_per_s": {"rev-vdW-DF2": [5.3, 6.5, 7.4], "r²SCAN+rVV10": [5.0, 6.3, 7.2], "optB88-vdW": [5.3, 6.6, 7.4], "RPBE": [5.5, 6.7, 7.6], "range": [0.5, 0.4, 0.4], "range_without_RPBE": [0.3, 0.3, 0.2]}}}, "in_rev-vdW-DF2": {"apart": {"AlH(CH3)2F*": "Al to 1 Al and 2 Ru; C to 1 Ru; F to 1 Al; H to 1 Al and 2 Ru", "Al(CH3)2F*": "Al to 2 Al and 2 Ru; C to 1 Ru; F to 1 Al", "H*": "H to 2 Ru"}, "along_the_path": {"before": {"eV_against_the_top_on_the_structures_mesh": 0.0, "parting_Al1–H11_Å": 1.92, "bonded": "Al to 1 Al and 2 Ru; C to 1 Ru; F to 1 Al; H to 1 Al and 2 Ru"}, "top": {"eV_against_the_top_on_the_structures_mesh": 0.0, "parting_Al1–H11_Å": 1.94, "bonded": "Al to 1 Al and 2 Ru; C to 1 Ru; F to 1 Al; H to 1 Al and 2 Ru"}, "after": {"eV_against_the_top_on_the_structures_mesh": -0.11, "parting_Al1–H11_Å": 2.49, "bonded": "Al to 1 Al and 1 Ru; C to 2 Ru; H to 1 Ru; H to 1 Al and 2 Ru"}}, "at_the_top": {"bonds_to_the_slab_Å": {"Al1–Ru(s)": [2.48, 3.02], "Al1–Al(s)": [2.8], "C2–Ru(s)": [2.29], "F10–Al(s)": [2.18], "H11–Ru(s)": [1.82, 1.83], "H11–Al(s)": [1.87]}, "own_bonds_Å": {"Al1–C2": 2.2, "Al1–C6": 1.95, "Al1–F10": 1.75, "Al1–H11": 1.94}, "bader_charge_e": -0.44, "bader_charges_e": {"Al1": 2.29, "C2": -0.51, "C6": -0.72, "F10": -0.94}, "work_function_eV": {"clean": 4.91, "with_it": 4.57}, "d_band_centre_of_the_bonded_atoms_when_clean_eV": -0.83, "largest_move_of_a_slab_atom_Å": 0.27, "wavenumbers_cm-1": "14 58 79 103 124 142 152 166 177 256 288 381 571 588 650 668 681 708 972 980 1124 1188 1223 1372 1378 1397 1404 2703 2798 2935 2983 3007 3011", "structure_Å": "Al1 0.00 0.00 2.32; C2 0.80 2.05 2.31; H3 1.52 2.87 2.07; H4 1.43 1.47 3.04; H5 -0.01 2.52 2.89; C6 -1.12 -0.16 3.90; H7 -0.54 -0.01 4.83; H8 -1.57 -1.16 3.96; H9 -1.93 0.58 3.89; F10 1.29 -1.17 2.20; H11 -1.26 0.38 0.89; Al(s) 1.08 -1.20 0.03; Ru(s) 0.16 1.33 0.23; Ru(s) -1.56 -1.18 0.01; Al(s) -2.54 1.33 -0.08"}}, "doubts": ["Some of these results are doubtful; see the notes after them."], "notes_on_the_results": {"doubts": ["On a rigid slab the saddle has no imaginary mode, so its lowest one is left out of the rates."]}, "run_times": ["a search for a fragment's poses with the learned potential PET-MAD (75 atoms): 470 s on 16 vCPUs (Intel Xeon).", "a search for a step's saddles with the learned potential PET-MAD (75 atoms): 918 s on 16 vCPUs (Intel Xeon).", "rev-vdW-DF2 search for a saddle and its ends in our DFT code, with the learned potential PET-MAD choosing the steps (75 atoms): 1,815 s on 16 vCPUs (AMD EPYC).", "rev-vdW-DF2 relaxation of a slab in our DFT code (64 atoms): 22 s on 16 vCPUs (AMD EPYC).", "rev-vdW-DF2 single point on a slab in our DFT code, with a search for lower electronic states, 3 runs (64 to 75 atoms): 15 to 615 s each on 16 vCPUs (AMD EPYC, Intel Xeon).", "r²SCAN+rVV10 single point on a slab in our DFT code, with a search for lower electronic states, 2 runs (64 to 75 atoms): 202 to 211 s each on 16 vCPUs (Intel Xeon).", "optB88-vdW single point on a slab in our DFT code, with a search for lower electronic states, 2 runs (64 to 75 atoms): 29 to 78 s each on 16 vCPUs (AMD EPYC, Intel Xeon).", "RPBE single point on a slab in our DFT code, with a search for lower electronic states, 2 runs (64 to 75 atoms): 24 to 92 s each on 16 vCPUs (AMD EPYC, Intel Xeon).", "searches for saddles and their ends with a learned potential, and not DFT (75 atoms): 23 s on one shared H100.", "rev-vdW-DF2 force constants of an adsorbate by finite differences in our DFT code, 2 runs (75 atoms): 424 to 437 s each on 16 vCPUs (AMD EPYC, Intel Xeon)."]}